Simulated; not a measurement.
{"formula": "BiPtF7", "space_group": "P2_1/c", "property": "orbital make-up of the electronic states", "method": {"name": "r²SCAN, with Löwdin's projections of the states", "program": "our DFT code", "known_error": "In our tests on 61 crystals, our DFT code and VASP agreed within 0.05 eV on a centre and 1 point on a share nine times in ten, but another choice of orbitals often changes a share by 10 to 60% of itself, and typically moves a centre by 0.1 eV, or by 0.3 for an early metal's d and 0.7 for a metal's p."}, "notes": ["Our DFT code projects the states on free atoms' orbitals, made orthogonal by Löwdin's method, and our own script averages over energy, so counts and shares are approximate.", "A shell's centre is the mean energy of the middle 80% of its filled states, over all its element's atoms, and its marks are the means around their 10% and 90% points. Its count includes its share of the bonds, so a formally empty shell has one too.", "What a shell has below the lowest energy that is counted, as in the 2s bands of N, O and F, is left out, so its count can be short.", "Energies are from the valence-band top, and states are counted down to −12 eV, or −17 for Bi 6s. A shell may have gaps between its marks, so its centre is a mean and needn't be a level. Weight in a distant band can pull a mark far out, and the centre too.", "The shares of the highest filled and the lowest empty state are means over any states that are degenerate with them. Those within 0.3 eV can differ, since a flatter band nearby can outweigh that state.", "The rest of the states lies in shells that aren't named, such as most elements' outer s, or in no orbital, as between the atoms. Most metals' empty p shells aren't projected on, so their neighbours' counts and shares take in part of that weight.", "These states are calculated without spin–orbit coupling, which would split Bi 6p and Pt 5d.", "The remaining notes are on the crystal's structure and ground state.", "Without spin–orbit coupling, the gap in r²SCAN of a compound of Pb, Bi or Po can be far wider than the real one, as it is in PbTe and Bi₂Te₃.", "With spin–orbit coupling a gap in r²SCAN is usually too narrow, so it needn't be nearer the real one than the gap without."], "caution": "The crystal's structure or ground state is in some doubt; see the notes after the results.", "structure": {"cell": {"a": 9.082, "b": 5.483, "c": 12.167, "beta": 118.34}, "sites": [["Bi", "4e", 0.1864, 0.2359, 0.262], ["Pt", "4e", 0.269, 0.7417, 0.0395], ["F", "4e", 0.0247, 0.7482, 0.9482], ["F", "4e", 0.0312, 0.6039, 0.7293], ["F", "4e", 0.2542, 0.5689, 0.1733], ["F", "4e", 0.2755, 0.0415, 0.1258], ["F", "4e", 0.2686, 0.0664, 0.4591], ["F", "4e", 0.2902, 0.5791, 0.4099], ["F", "4e", 0.4899, 0.2241, 0.3661]], "relaxed_in": "r²SCAN", "starting_structure": "a guess, made by putting other elements into another crystal's structure, and relaxing or resizing it with learned potentials"}, "values": {"filled_shells": {"Bi 6s": {"electrons_per_atom": 1.9, "centre_eV": -7.61, "lower_mark_eV": -10.0, "upper_mark_eV": -1.5}, "Bi 6p": {"electrons_per_atom": 0.9, "centre_eV": -4.94, "lower_mark_eV": -6.8, "upper_mark_eV": -2.1}, "Pt 5d": {"electrons_per_atom": 7.4, "centre_eV": -3.08, "lower_mark_eV": -6.5, "upper_mark_eV": -0.1}, "F 2p": {"electrons_per_atom": 5.6, "centre_eV": -3.43, "lower_mark_eV": -6.0, "upper_mark_eV": -1.5}}, "shares_within_0.3_eV_of_the_valence_band_top_percent": {"Pt 5d": 52, "F 2p": 46, "Bi 6s": 1, "Bi 6p": 1, "the rest": 1}, "shares_within_0.3_eV_of_the_conduction_band_bottom_percent": {"Pt 5d": 52, "F 2p": 29, "Bi 6p": 10, "Bi 6s": 1, "the rest": 8}, "shares_of_the_highest_filled_state_percent": {"Pt 5d": 49, "F 2p": 48, "Bi 6s": 2, "the rest": 1}, "shares_of_the_lowest_empty_state_percent": {"Pt 5d": 52, "F 2p": 26, "Bi 6p": 13, "the rest": 9}}, "ground_state": {"method": "r²SCAN", "program": "our DFT code", "energy_above_hull_meV_per_atom": 0, "magnetic_order": "none"}, "notes_on_the_results": {"notes": ["The remaining notes are on the crystal's structure and ground state.", "The ground state's band edges weren't searched for again with spin–orbit coupling, so its gap with that may be too wide."]}, "run_times": {"this_property": ["Our DFT code, r²SCAN single point with density of states (36 atoms, 45 k-points, 420-point k-mesh for the density of states): 78 s on 16 vCPUs (AMD EPYC)."]}}